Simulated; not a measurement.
{"film": "amorphous InGaZnO₄ of low density (5.53 g/cm³)", "defect": "one added H", "method": "Plane-wave PAW DFT in VASP 6.6.1, with the potentials In_d, Ga_d_GW, Zn, O and H, at 450 eV, in a periodic amorphous cell of about 72 metal atoms, made self-consistent at the one k-point (¼, ¼, ¼). Each run begins with a rough one in PBEsol, which in a charged cell gives a BRMIX warning, as it starts from neutral atoms. Every run is a single point at a structure that r²SCAN relaxed in our DFT code, in a cell that a learned potential had quenched. A defect's structure is a minimum from a search about one site. It needn't be the lowest there, nor its charge the stable one. The cell has one defect for about 100 O, and a uniform background cancels any charge. Its O are matched to the perfect film's by the least movement, which also names any vacant site, and a distance from the defect is from the nearest of that site and its H. r²SCAN and LAK are meta-GGAs, and HSE06 is a screened hybrid. A quadrupole coupling, as NMR sees it, is C_Q = eQV_zz/h, where V_zz is the largest principal value in size of the electric field gradient at the nucleus, with the atoms at rest and no spin. η is that tensor's asymmetry, from 0 to 1, and near 1 the sign of C_Q means little. Q is 2.85783 for ²H, −25.58 for ¹⁷O, 772 for ¹¹⁵In, 107 for ⁷¹Ga and 122 for ⁶⁷Zn, in mb (Pyykkö, Mol. Phys. 116, 1328, 2018), the last good to 8%. The cores are frozen, so their polarisation is left out. The atoms described are any H, any hydroxyl's O, the nearest metal to any H on metal and, where electrons are trapped, the nearby metal or pair of metals whose spheres gain most s electrons in r²SCAN. Beside an H, those must also match the metals that hold the electrons in our DFT code. If that leaves no O or no metal, the most changed one is added, which is that within 4 Å whose 1s level the defect moves most, up or down. In, Ga and Zn count as bonded to O within 2.65, 2.35 and 2.5 Å, and to H within 2.45, 2.2 and 2.25, and H to O within 1.3.", "film's_making": "The film is modelled by 8 cubic, periodic and stoichiometric cells of 168 atoms, with no surface and no hydrogen of their own. A learned potential cooled each from a melt, at 10 K/ps from 1,900 to 700 K, in a swollen box that it then released, which left it less dense, with wider voids. r²SCAN relaxed the cells to zero pressure, though a cube keeps a shear stress of about 1 GPa, and aged them: it put a vacancy (neutral, and +2) or a proton at each O, or a hydride beside each metal atom, relaxed, undid that and relaxed again, and kept any form that was over 0.04 eV lower with no O–O or metal–metal bond. A wider search can still find lower ones. A sputtered or ALD film isn't made so, and its structure may differ.", "known_errors": "Against PySCF's r²SCAN with all electrons in 11 small molecules, the gradients at In, Ga and Zn were on average 10 to 12% too small with the usual potentials, and 2 to 4% with semicore ones, which free the next s and p shells. With either they were about 4% too small at O, and 3% too large at H. In four cells of amorphous InGaZnO₄, semicore potentials raised In's by 10%, Ga's by 9% and Zn's by 4%. No value here is corrected for that. In five defects' cells with the usual potentials, a cutoff of 600 eV or four k-points moved an element's in r²SCAN by under 1% on average. No larger cell was tried, and no second code has repeated a film.", "lab_check": "Against seven measured couplings of Zn, Ga and O in crystalline oxides and hydroxides, r²SCAN's median miss was 20%, which misses our bar of 15%, LAK's 20% and HSE06's 18%. r²SCAN's were 20 to 26% too small at three Ga, 43% at the one Zn, and up to 17% too large at three O. With semicore potentials, which we tried afterwards, its median miss was 18%. We found none at In or H, or in a film.", "series": "Quadrupole couplings: added H atoms in amorphous InGaZnO₄ of low density (5.53 g/cm³)", "cell": {"name": "cell 4, site 114", "atoms_with_no_defect": "In24 Ga24 Zn24 O96", "side_Å": 13.16, "film's_density_g/cm³": 5.53}, "charge": "+1", "hydrogen_is": "a hydroxyl", "atoms_within_4_Å_of_the_defect_or_described_below,_by_their_numbers_in_this_cell,_xyz_in_Å": "H 168: 0.00 0.00 0.00; O 148: 0.85 0.48 0.19; O 119: -1.09 -1.36 -0.07; Zn 66: 1.76 -0.58 1.74; In 8: 2.23 -0.11 -1.35; Zn 71: -2.34 -0.31 -1.13; O 132: -0.94 2.45 0.34; Ga 24: 0.65 2.27 1.29; Zn 49: -1.16 -1.95 1.80; O 80: -1.53 0.94 -2.32; O 104: 2.34 -2.01 0.55; Ga 26: -0.72 -3.00 -0.89; Zn 60: -1.03 2.66 -1.55; O 121: 1.18 -0.45 -3.16; O 114: 2.37 1.24 2.11; O 98: 0.65 -1.82 2.81; O 155: -3.41 0.81 0.12; O 157: -0.06 2.23 3.04; O 141: -0.27 -3.88 0.67; O 118: 0.66 -3.29 -2.09; O 77: 3.98 0.15 -0.15; In 23: -2.88 2.56 1.02", "about_this_form": ["This form is a minimum in r²SCAN, but not in HSE06. Relaxing it in HSE06 in our DFT code led to another structure, with a move of 0.8 Å and a formation energy about 0.1 eV lower. All values here, HSE06's included, are at r²SCAN's structure.", "The film doesn't go back once this defect is undone, so its changes include a lasting rearrangement."], "nuclei": [{"nucleus": "²H of atom 168", "is": "a hydroxyl's H", "neighbours_(and_how_many_O_each_metal_has)": "nearest O at 0.993 and 1.74 Å; its O has Zn at 2.09 Å (4 O), Ga at 2.11 Å (5 O), In at 2.15 Å (5 O)", "C_Q_MHz": {"r²SCAN": 0.215, "LAK": 0.214, "HSE06": 0.216}, "η": {"r²SCAN": 0.07, "LAK": 0.07, "HSE06": 0.08}}, {"nucleus": "¹⁷O of atom 148", "is": "a hydroxyl's O", "neighbours_(and_how_many_O_each_metal_has)": "Zn at 2.09 Å (4 O), Ga at 2.11 Å (5 O), In at 2.15 Å (5 O); H at 0.993 Å", "from_the_defect_Å": 0.99, "in_the_perfect_film": "Ga at 1.94 Å (5 O), Zn at 2.02 Å (4 O), In at 2.11 Å (5 O), Zn at 2.27 Å (5 O)", "moved_from_there_Å": 0.09, "in_the_perfect_film_in_r²SCAN": {"C_Q_MHz": -3.95, "η": 0.41}, "C_Q_MHz": {"r²SCAN": 4.53, "LAK": 4.55, "HSE06": 4.64}, "η": {"r²SCAN": 0.81, "LAK": 0.92, "HSE06": 0.78}}, {"nucleus": "⁶⁷Zn of atom 66", "is": "the most changed metal within 4 Å", "neighbours": "O at 1.95, 1.96, 1.98 and 2.09 Å; nearest metal Zn at 2.89 Å", "from_the_defect_Å": 2.54, "in_the_perfect_film": "O at 1.94, 1.98, 2.00 and 2.02 Å; nearest metal Zn at 2.94 Å", "moved_from_there_Å": 0.18, "in_the_perfect_film_in_r²SCAN": {"C_Q_MHz": 19.1, "η": 0.89}, "C_Q_MHz": {"r²SCAN": 26.0, "LAK": 26.8, "HSE06": 26.7}, "η": {"r²SCAN": 0.77, "LAK": 0.76, "HSE06": 0.81}}], "other_atoms_within_4_Å": {"columns": "the atom (and its neighbours), its distance from the defect in Å, C_Q in MHz in the perfect film in r²SCAN, the same here in r²SCAN, LAK and HSE06, and η here in r²SCAN", "rows": ["O 119 (GaZn2) 1.74 5.38 3.56 3.33 3.70 0.30", "In 8 (5 O) 2.61 181 171 170 181 0.63", "Zn 71 (4 O, was 5 O) 2.62 -21.4 18.7 19.0 19.0 0.41", "O 132 (InGaZn, was InGaZn2) 2.65 3.07 5.36 4.91 5.62 0.48", "Ga 24 (5 O) 2.69 6.6 18.5 18.8 19.4 0.34", "Zn 49 (5 O, was 4 O) 2.89 -26.4 -19.6 -19.9 -20.3 0.91", "O 80 (GaZn2) 2.94 5.36 5.31 4.89 5.49 0.49", "O 104 (GaZn2) 3.14 3.97 -3.81 -3.53 -3.97 0.77", "Ga 26 (4 O) 3.21 18.1 15.9 15.8 16.5 0.36", "Zn 60 (4 O) 3.24 16.4 20.2 20.5 20.8 0.52", "O 121 (InGaZn) 3.40 5.62 5.61 5.36 5.72 0.40", "O 114 (InGa2Zn) 3.41 -1.70 2.07 2.03 2.07 0.27", "O 98 (Zn5) 3.41 2.78 2.30 2.12 2.40 0.39", "O 155 (InGaZn2, was InGaZn) 3.50 3.97 -3.13 -2.82 -3.35 0.89", "O 157 (Ga2Zn) 3.77 6.43 6.24 5.85 6.45 0.30", "O 141 (InGaZn2, was InGaZn) 3.94 4.90 4.21 3.94 4.36 0.59", "O 118 (Ga2Zn) 3.95 5.59 5.44 5.19 5.59 0.09", "O 77 (InGaZn) 3.98 4.75 4.69 4.39 4.86 0.79", "In 23 (5 O) 3.99 236 258 254 272 0.82"]}, "run_times": ["r²SCAN ground state, with core levels and field gradients, in VASP, 2 runs (168 to 169 atoms): 605 to 724 s each on 16 vCPUs (AMD EPYC).", "LAK ground state, with core levels and field gradients, in VASP (169 atoms): 834 s on 16 vCPUs (AMD EPYC).", "HSE06 ground state, with core levels and field gradients, in VASP (169 atoms): 2,811 s on 16 vCPUs (AMD EPYC)."]}